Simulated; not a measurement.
{"formula": "CePa2O7", "space_group": "R-3m", "property": "relaxed structure and formation energy", "method": {"name": "r²SCAN", "program": "dft", "known_error": "On compounds of Pa to Cm in our tests, with or without rVV10, it missed over 50 measured formation enthalpies by 0.07 to 0.08 eV per atom and 147 volumes by 2.2% on average."}, "notes": ["A learned potential took the relaxation's first steps, and DFT finished it. No distortion of lower symmetry was looked for, except any that an order of spins or orbitals brings, so the crystal may be unstable against one.", "The values with spin–orbit coupling rest on a further run, with no atom moved. All the others leave it out. With Pa to Cm we haven't tested the coupling's effect on the formation energy against measurement, and it can differ much between functionals and between programs.", "The hull is built from a list of measured and predicted phases of these elements, in the same method. Most of those were relaxed by a learned potential and then loosely by DFT, which in a few left the potential's cell as it was.", "In our tests the cohesive energies of Th to Cm missed by up to 1 eV per atom.", "A label such as O1 counts that element's sites, in the structure's order.", "The formation energy is relative to fcc Ce, tetragonal Pa and O₂ molecules.", "Our list of phases has no other structure of this formula, so none was compared.", "Few compounds of Pa have been made, so a missing competing phase is likelier than usual.", "Protactinium has no stable isotope, so this crystal is radioactive.", "Where empty 5f levels set the gap, that in r²SCAN can be far narrower than a hybrid functional's, and we haven't tested it against measurement.", "With spin–orbit coupling a gap in r²SCAN is usually too narrow, so it needn't be nearer the real one than the gap without."], "values": {"formation_energy_eV_per_atom": -3.81, "energy_above_hull_meV_per_atom": 0, "cohesive_energy_eV_per_atom": 7.47, "band_gap_eV": 1.65, "gap_is_direct": false, "least_direct_gap_eV": 1.74, "density_g_per_cm3": 8.76, "volume_Å3_per_atom": 13.53, "magnetic_order": "none", "formation_energy_with_spin_orbit_eV_per_atom": -3.829, "band_gap_with_spin_orbit_eV": 1.5, "least_direct_gap_with_spin_orbit_eV": 1.6, "dimensions_of_bonding": 3, "is_polar": false, "nearest_neighbours_Å": {"Pa–O": 2.09, "Ce–O": 2.31}, "neighbours": {"Ce": "8 O (2 at 2.31 and 6 at 2.37 Å) [CeO₈ cube]", "Pa": "8 O at 2.09 to 2.38 Å [PaO₈ cube]", "O1": "2 Pa at 2.09 Å (180° apart)", "O2": "1 Ce at 2.31 Å and 3 Pa at 2.38 Å", "O3": "3 Pa at 2.26 Å", "O4": "1 Pa at 2.34 Å and 3 Ce at 2.37 Å"}, "shortest_distances_of_other_pairs_Å": {"Ce–Pa": 3.85, "Ce–Ce": 3.87, "Pa–Pa": 3.87}, "lowest_mixture_of_other_formulas": [{"formula": "Pa2O5", "space_group": "R-3m", "share_of_atoms": 0.7, "formation_energy_eV_per_atom": -3.848, "structure_is_from": "our own calculations"}, {"formula": "CeO2", "space_group": "Fm-3m", "share_of_atoms": 0.3, "formation_energy_eV_per_atom": -3.718, "structure_is_from": "the Materials Project"}], "energy_above_that_mixture_meV_per_atom": -1}, "structure": {"cell": {"a": 3.866, "c": 31.362}, "sites": [["Ce", "3a", 0, 0, 0], ["Pa", "6c", 0, 0, 0.4334], ["O", "3b", 0, 0, 0.5], ["O", "6c", 0, 0, 0.0737], ["O", "6c", 0, 0, 0.2212], ["O", "6c", 0, 0, 0.3588]], "relaxed_in": "r²SCAN", "before_relaxation": {"source": "a calculated one from the Alexandria database", "space_group": "R-3m", "cell": {"a": 3.885, "c": 31.514}, "sites": [["Ce", "3a", 0, 0, 0], ["Pa", "6c", 0, 0, 0.4333], ["O", "3b", 0, 0, 0.5], ["O", "6c", 0, 0, 0.0737], ["O", "6c", 0, 0, 0.2212], ["O", "6c", 0, 0, 0.3589]]}}, "notes_on_the_results": {"notes": ["Through its 8 O, Ce shares edges with 6 Ce and 6 Pa. Through its 8 O, Pa shares edges with 3 Ce and 6 Pa, and a corner with 1 Pa.", "The relaxed crystal is itself among the listed phases, one from Alexandria.", "No moments survive from a start with parallel spins.", "The band gap is indirect, from a point near k = (0.31, 0, 0.92) to the zone-boundary point k = (0.5, 0, 0.5). The least direct gap lies at the zone-boundary point k = (0, 0.5, 1). Here k is in the reciprocal axes of the conventional cell."]}, "run_times": {"relaxation_and_ground_state": ["The learned potential PET-MAD, first guess at the structure, which DFT may not use (10 atoms): 36 s on 4 vCPUs (AMD EPYC).", "r²SCAN single point, 3 runs (10 atoms): from 7 s (64 k-points) to 31 s (100 k-points, spin-polarised) on 4 vCPUs (Intel Xeon), summing to 68 s.", "r²SCAN relaxation (10 atoms, 100 k-points, 8 steps): 21 s on 4 vCPUs (AMD EPYC 9R45).", "r²SCAN single point with band energies, 3 runs (10 atoms, 100 k-points): from 6 s (bands at 61 k-points) to 12 s (bands at 11 k-points) on 4 vCPUs, summing to 25 s.", "r²SCAN+SOC single point with band energies, 2 runs (10 atoms, 64 k-points): 54 s (bands at 11 k-points) and 3.3 min (with a search for the band edges over many further k-points) on 4 vCPUs (Intel Xeon 6975P-C).", "Together these used 27 vCPU-minutes."]}}